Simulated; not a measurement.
{"formula": "YbHgO2", "space_group": "R-3m", "property": "orbital make-up of the electronic states", "method": {"name": "r²SCAN, with Löwdin's projections of the states", "program": "our DFT code", "known_error": "In our tests on 61 crystals, our DFT code and VASP agreed within 0.05 eV on a centre and 1 point on a share nine times in ten, but another choice of orbitals often changes a share by 10 to 60% of itself, and typically moves a centre by 0.1 eV, or by 0.3 for an early metal's d and 0.7 for a metal's p."}, "notes": ["Our DFT code projects the states on free atoms' orbitals, made orthogonal by Löwdin's method, and our own script averages over energy, so counts and shares are approximate.", "A shell's centre is the mean energy of the middle 80% of its filled states, over all its element's atoms, and its marks are the means around their 10% and 90% points. Its count includes its share of the bonds, so a formally empty shell has one too.", "What a shell has below the lowest energy that is counted, as in the 2s bands of N, O and F, is left out, so its count can be short.", "Energies are from the Fermi level, and states are counted down to −12 eV, or −17 for Hg 5d. A shell may have gaps between its marks, so its centre is a mean and needn't be a level. Weight in a distant band can pull a mark far out, and the centre too.", "Densities of states are of both spins, and are converged to about 5%, except beside narrow peaks and in dips. Those at the Fermi level are averaged over about 0.1 eV, so beside a steep edge they take in its tail.", "The rest of the states lies in shells that aren't named, such as most elements' outer s, or in no orbital, as between the atoms. Most metals' empty p shells aren't projected on, so their neighbours' counts and shares take in part of that weight.", "The d shell of Yb is wide enough to take in part of the neighbours' states, so its weight in the filled states and at the Fermi level can be too high.", "These states are calculated without spin–orbit coupling, which would split Hg 5d and Yb 4f.", "The remaining notes are on the crystal's structure and ground state.", "r²SCAN binds trivalent Yb too weakly, by about 0.6 eV for each Yb atom beyond its usual error, and divalent YbCl₂ by 0.4, in our tests against measurement. It also puts Yb's filled 4f levels too high, which narrows the gap of a compound of divalent Yb or closes it.", "r²SCAN can give a metal moments that are too large, or that the real one lacks, and can choose the wrong order."], "caution": "The crystal's structure or ground state is in some doubt; see the notes after the results.", "structure": {"cell": {"a": 3.416, "c": 20.039}, "sites": [["Yb", "3a", 0, 0, 0], ["Hg", "3b", 0, 0, 0.5], ["O", "6c", 0, 0, 0.3869]], "relaxed_in": "r²SCAN", "starting_structure": "a calculated one from the Alexandria database"}, "values": {"filled_shells": {"Yb 5d": {"electrons_per_atom": 1.3, "centre_eV": -4.31, "lower_mark_eV": -6.4, "upper_mark_eV": -2.7}, "Yb 4f": {"electrons_per_atom": 13.2, "centre_eV": -1.7, "lower_mark_eV": -2.8, "upper_mark_eV": -0.9}, "Hg 5d": {"electrons_per_atom": 9.9, "centre_eV": -7.19, "lower_mark_eV": -7.6, "upper_mark_eV": -6.1}, "O 2p": {"electrons_per_atom": 5.0, "centre_eV": -3.66, "lower_mark_eV": -5.6, "upper_mark_eV": -1.9}}, "states_at_the_fermi_level_per_eV_per_atom": 0.39, "mean_states_per_eV_per_atom_in_ranges_from_the_fermi_level": {"−1.5 to 0 eV": 0.88, "−0.3 to 0 eV": 0.46, "0 to 0.3 eV": 0.7, "0 to 1.5 eV": 0.34}, "shares_at_the_fermi_level_percent": {"Yb 4f": 28, "O 2p": 27, "Hg 5d": 5, "Yb 5d": 5, "the rest": 35}, "states_at_the_fermi_level_per_eV_per_atom_of_its_element": {"Yb 5d": 0.074, "Yb 4f": 0.44, "Hg 5d": 0.074, "O 2p": 0.21}}, "ground_state": {"method": "r²SCAN", "program": "our DFT code", "energy_above_hull_meV_per_atom": 193, "magnetic_order": "antiferromagnetic"}, "notes_on_the_results": {"notes": ["Within 1.5 eV of the Fermi level the density of states, per eV and atom and averaged over about 0.1 eV, is highest (2.05) at the lower end of that range. Within 1.5 eV of the Fermi level it is lowest (0.099) at +1.20 eV.", "The remaining notes are on the crystal's structure and ground state.", "With an open 4f shell on Yb, the crystal may really have a gap: in our tests r²SCAN left none in NaYbS₂, to which HSE06 gave 2.2 eV."]}, "run_times": {"this_property": ["Our DFT code, r²SCAN single point with density of states (16 atoms, 180 k-points, 1,200-point k-mesh for the density of states, spin-polarised): 2.1 min on 16 vCPUs (Intel Xeon)."]}}